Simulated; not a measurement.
{"formula": "Au6Sn2Ge", "space_group": "C2/m", "property": "band gap", "method": {"name": "HSE06, without phonons or spin–orbit coupling", "program": "dft", "known_error": "In our tests HSE06 closed several narrow gaps, of up to 0.3 eV, and an optical one of 0.75 eV. A zero can also be false where the real crystal has a lower symmetry."}, "structure": {"cell": {"a": 17.063, "b": 3.73, "c": 6.351, "beta": 110}, "sites": [["Au", "4i", 0.1103, 0, 0.8166], ["Au", "4i", 0.2621, 0, 0.1863], ["Au", "4i", 0.471, 0, 0.6818], ["Sn", "4i", 0.1614, 0, 0.4442], ["Ge", "2a", 0, 0, 0]], "relaxed_in": "r²SCAN", "starting_structure": "a calculated one from the Alexandria database"}, "values": {"band_gap_eV": 0.0, "band_gap_with_spin_orbit_eV": null}, "ground_state": {"method": "r²SCAN", "program": "dft", "energy_above_hull_meV_per_atom": 110, "band_gap_eV": 0.0, "band_gap_with_spin_orbit_eV": 0.0, "magnetic_order": "none"}, "notes_on_the_results": {"notes": ["HSE06 with spin–orbit coupling wasn't run, since so plain a metal would have no gap with it either."]}, "run_times": {"this_property": ["HSE06 single point with band energies (9 atoms, 135 k-points, bands at 12 k-points): 48 s on 16 vCPUs (Intel Xeon)."]}}